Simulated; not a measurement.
{"formula": "C26H20N2O8", "space_group": "P-1", "property": "orbital make-up of the electronic states", "method": {"name": "r²SCAN+rVV10, with Löwdin's projections of the states", "program": "our DFT code", "known_error": "In our tests on 61 crystals, our DFT code and VASP agreed within 0.05 eV on a centre and 1 point on a share nine times in ten, but another choice of orbitals often changes a share by 10 to 60% of itself, and typically moves a centre by 0.1 eV, or by 0.3 for an early metal's d and 0.7 for a metal's p."}, "notes": ["Our DFT code projects the states on free atoms' orbitals, made orthogonal by Löwdin's method, and our own script averages over energy, so counts and shares are approximate.", "A shell's centre is the mean energy of the middle 80% of its filled states, over all its element's atoms, and its marks are the means around their 10% and 90% points. Its count includes its share of the bonds, so a formally empty shell has one too.", "Energies are from the valence-band top, and states are counted down to −12 eV. A shell may have gaps between its marks, so its centre is a mean and needn't be a level. Weight in a distant band can pull a mark far out, and the centre too.", "The shares of the highest filled and the lowest empty state are means over any states that are degenerate with them. Those within 0.3 eV can differ, since a flatter band nearby can outweigh that state.", "The rest of the states lies in shells that aren't named, such as most elements' outer s, or in no orbital, as between the atoms.", "The remaining notes are on the crystal's structure and ground state.", "In a crystal of molecules, the gap in r²SCAN+rVV10 was typically 35 to 45% narrower than by G₀W₀ in our tests."], "caution": "Some of these results are doubtful; see the notes after them.", "structure": {"cell": {"a": 4.639, "b": 6.835, "c": 16.662, "alpha": 99.22, "beta": 90.84, "gamma": 95.96}, "sites": [["C", "2i", 0.0445, 0.394, 0.2797], ["C", "2i", 0.1069, 0.9717, 0.5282], ["C", "2i", 0.1622, 0.5548, 0.7808], ["C", "2i", 0.1579, 0.3572, 0.7931], ["C", "2i", 0.1883, 0.7777, 0.5194], ["C", "2i", 0.2391, 0.1099, 0.5926], ["C", "2i", 0.2516, 0.1959, 0.0667], ["C", "2i", 0.3549, 0.7015, 0.8264], ["C", "2i", 0.3449, 0.3071, 0.8504], ["C", "2i", 0.3933, 0.7328, 0.5729], ["C", "2i", 0.4603, 0.547, 0.1046], ["C", "2i", 0.456, 0.3491, 0.1164], ["C", "2i", 0.4458, 0.0529, 0.6423], ["H", "2i", 0.0052, 0.2438, 0.758], ["H", "2i", 0.1018, 0.6625, 0.4702], ["H", "2i", 0.1308, 0.9165, 0.0394], ["H", "2i", 0.1848, 0.2618, 0.6052], ["H", "2i", 0.2333, 0.1798, 0.3136], ["H", "2i", 0.3107, 0.5831, 0.0599], ["H", "2i", 0.359, 0.8542, 0.8166], ["H", "2i", 0.3388, 0.1547, 0.8608], ["H", "2i", 0.4622, 0.5844, 0.5684], ["H", "2i", 0.4437, 0.8393, 0.3094], ["O", "2i", 0.0674, 0.2022, 0.2732], ["O", "2i", 0.0752, 0.2398, 0.0181], ["O", "2i", 0.1815, 0.5215, 0.3304], ["O", "2i", 0.2743, 0.0117, 0.0775], ["N", "2i", 0.4771, 0.1318, 0.3673]], "relaxed_in": "r²SCAN+rVV10", "starting_structure": "a measured one from the Crystallography Open Database"}, "values": {"filled_shells": {"C 2p": {"electrons_per_atom": 2.7, "centre_eV": -4.54, "lower_mark_eV": -9.4, "upper_mark_eV": -0.6}, "H 1s": {"electrons_per_atom": 0.7, "centre_eV": -5.69, "lower_mark_eV": -10.0, "upper_mark_eV": -2.6}, "O 2p": {"electrons_per_atom": 4.7, "centre_eV": -3.44, "lower_mark_eV": -7.9, "upper_mark_eV": -0.5}, "N 2p": {"electrons_per_atom": 3.6, "centre_eV": -3.91, "lower_mark_eV": -9.6, "upper_mark_eV": -0.7}}, "shares_within_0.3_eV_of_the_valence_band_top_percent": {"O 2p": 57, "C 2p": 40, "N 2p": 1, "the rest": 2}, "shares_within_0.3_eV_of_the_conduction_band_bottom_percent": {"C 2p": 72, "N 2p": 24, "the rest": 3}, "shares_of_the_highest_filled_state_percent": {"C 2p": 74, "O 2p": 25, "the rest": 1}, "shares_of_the_lowest_empty_state_percent": {"C 2p": 73, "N 2p": 23, "the rest": 3}}, "ground_state": {"method": "r²SCAN+rVV10", "program": "our DFT code", "energy_above_hull_meV_per_atom": 191, "magnetic_order": "none"}, "notes_on_the_results": {"notes": ["What a shell has below the lowest energy that is counted, as in the 2s bands of N, O and F, is left out, so its count can be short. That limit may run through a band here, so the marks and centres of H 1s may depend on it.", "The remaining notes are on the crystal's structure and ground state.", "Its volume ends 8% smaller than in the measured structure from which it began. The calculation leaves out thermal and zero-point expansion."]}, "run_times": {"this_property": ["Our DFT code, r²SCAN+rVV10 single point with density of states (56 atoms, 72 k-points, 432-point k-mesh for the density of states): 2.4 min on 16 vCPUs (AMD EPYC)."]}}